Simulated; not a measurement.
{"formula": "Cu2HgBr6", "space_group": "C2/c", "property": "electric field gradients and quadrupole couplings", "method": {"name": "r²SCAN+U+rVV10 (U = 3 eV on Cu)", "program": "dft", "known_error": "These runs use the DFT code's usual PAW data, as the ground state did."}, "notes": ["The gradients are for atoms at rest. Vzz is the tensor's principal value of largest size. A coupling is the size of eQVzz/h, for the isotope's tabulated quadrupole moment Q (Stone, IAEA, INDC(NDS)-0833, 2021). A site's number counts its element's sites in the structure's order.", "Spin–orbit coupling is left out, which can move the gradients at and beside Hg. In our tests it moved some heavy elements' by next to nothing, and Bi's in Bi₂Se₃ by over half.", "We haven't compared a gradient at Hg with measurement, so the known error doesn't cover it.", "The gradients are those of the magnetic state, whose order, uneven filling of the orbitals or slight distortion can give a site a gradient or an asymmetry that the structure's symmetry forbids. Where it makes a site's atoms differ, the largest is given. An NQR line leaves out the hyperfine field of that order, which would split it.", "The remaining notes are on the crystal's structure and ground state.", "In our tests on five chlorides and bromides, the gap in r²SCAN with a U was up to 1.5 eV too narrow.", "r²SCAN+U+rVV10 can choose the wrong magnetic order, or give one to a crystal that really has none."], "caution": "Some of these results are doubtful; see the notes after them.", "values": {"sites": {"Cu": {"Vzz_1e21_V_per_m2": -12.8, "asymmetry": 0.04, "isotope": "63Cu", "quadrupole_coupling_size_MHz": 68.2, "highest_NQR_line_MHz": 34.1}, "Hg": {"Vzz_1e21_V_per_m2": -15.9, "asymmetry": 0.01, "Vzz_axis": "at 23° to its shortest bond (to Br)", "isotope": "201Hg", "quadrupole_coupling_size_MHz": 149, "highest_NQR_line_MHz": 74.3}, "Br1": {"Vzz_1e21_V_per_m2": -29.2, "asymmetry": 0.65, "isotope": "79Br", "quadrupole_coupling_size_MHz": 218, "highest_NQR_line_MHz": 117}, "Br2": {"Vzz_1e21_V_per_m2": -32.3, "asymmetry": 0.83, "isotope": "79Br", "quadrupole_coupling_size_MHz": 241, "highest_NQR_line_MHz": 134}, "Br3": {"Vzz_1e21_V_per_m2": -27.6, "asymmetry": 0.79, "isotope": "79Br", "quadrupole_coupling_size_MHz": 206, "highest_NQR_line_MHz": 113}}}, "structure": {"cell": {"a": 12.394, "b": 14.573, "c": 5.957, "beta": 111.35}, "sites": [["Cu", "8f", 0.2005, 0.0779, 0.1001], ["Hg", "4e", 0, 0.7023, 0.25], ["Br", "8f", 0.1199, 0.415, 0.5705], ["Br", "8f", 0.1404, 0.2297, 0.1543], ["Br", "8f", 0.1362, 0.0712, 0.6731]], "relaxed_in": "r²SCAN+U+rVV10 (U = 3 eV on Cu)", "starting_structure": "a calculated one from the Alexandria database"}, "ground_state": {"method": "r²SCAN+U+rVV10", "program": "dft", "energy_above_hull_meV_per_atom": 76, "magnetic_order": "antiferromagnetic"}, "notes_on_the_results": {"notes": ["Where the asymmetry is near 1, Vzz's sign and axis say little.", "The remaining notes are on the crystal's structure and ground state.", "The crystal's relaxation moved far from the starting structure.", "The electrons with a U may settle in several states, and this is the lowest that a search found in this cell."]}, "run_times": {"this_property": ["r²SCAN+U+rVV10 single point with electric field gradients (18 atoms, 90 k-points, spin-polarised): 51 s on 16 vCPUs (Intel Xeon)."]}}